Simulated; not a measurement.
{"formula": "C3H10N10O", "space_group": "P-1", "property": "electric field gradients and quadrupole couplings", "method": {"name": "r²SCAN+rVV10", "program": "dft", "known_error": "In our tests on 74 crystals, 83 quadrupole couplings of various elements lay typically 10% from the measured ones, and within 25% four times in five, though small ones can be far off."}, "notes": ["The gradients are for atoms at rest. Vzz is the tensor's principal value of largest size. A coupling is the size of eQVzz/h, for the isotope's tabulated quadrupole moment Q (Stone, IAEA, INDC(NDS)-0833, 2021). A site's number counts its element's sites in the structure's order.", "Our tests had no ²H, and no ¹⁴N in a molecule. Where water or a CH₃, NH₃ or NH₄ group turns, a measured coupling is an average, and can be far smaller.", "The remaining notes are on the crystal's structure and ground state.", "In a crystal of molecules, the gap in r²SCAN+rVV10 was typically 35 to 45% narrower than by G₀W₀ in our tests."], "caution": "Some of these results are doubtful; see the notes after them.", "structure": {"cell": {"a": 3.582, "b": 7.811, "c": 14.73, "alpha": 84.5, "beta": 85.32, "gamma": 83.42}, "sites": [["C", "2i", 0.0748, 0.318, 0.3223], ["C", "2i", 0.3364, 0.744, 0.4568], ["C", "2i", 0.3844, 0.1473, 0.8445], ["H", "2i", 0.1988, 0.6687, 0.0211], ["H", "2i", 0.201, 0.2828, 0.0244], ["H", "2i", 0.1159, 0.732, 0.4119], ["H", "2i", 0.1819, 0.9615, 0.9345], ["H", "2i", 0.2582, 0.919, 0.2628], ["H", "2i", 0.331, 0.6977, 0.2478], ["H", "2i", 0.3333, 0.3981, 0.8753], ["H", "2i", 0.4546, 0.3685, 0.5465], ["H", "2i", 0.4636, 0.8634, 0.438], ["H", "2i", 0.4727, 0.8858, 0.8414], ["O", "2i", 0.4557, 0.4186, 0.11], ["N", "2i", 0.0127, 0.1488, 0.3245], ["N", "2i", 0.0403, 0.2474, 0.9765], ["N", "2i", 0.0406, 0.6162, 0.5985], ["N", "2i", 0.1455, 0.891, 0.5938], ["N", "2i", 0.1733, 0.7506, 0.5497], ["N", "2i", 0.2244, 0.4214, 0.2501], ["N", "2i", 0.2268, 0.2804, 0.8897], ["N", "2i", 0.3231, 0.3337, 0.1812], ["N", "2i", 0.3336, 0.9865, 0.8745], ["N", "2i", 0.4189, 0.8178, 0.2355]], "relaxed_in": "r²SCAN+rVV10", "starting_structure": "a measured one from the Crystallography Open Database"}, "values": {"sites": {"C1": {"Vzz_1e21_V_per_m2": 1.07, "asymmetry": 0.89}, "C2": {"Vzz_1e21_V_per_m2": 4.2, "asymmetry": 0.13}, "C3": {"Vzz_1e21_V_per_m2": 2.7, "asymmetry": 0.07}, "H1": {"Vzz_1e21_V_per_m2": 3.47, "asymmetry": 0.14, "isotope": "2H", "quadrupole_coupling_size_MHz": 0.24, "highest_NQR_line_MHz": 0.188}, "H2": {"Vzz_1e21_V_per_m2": 3.18, "asymmetry": 0.18, "isotope": "2H", "quadrupole_coupling_size_MHz": 0.22, "highest_NQR_line_MHz": 0.175}, "H3": {"Vzz_1e21_V_per_m2": 2.78, "asymmetry": 0.1, "isotope": "2H", "quadrupole_coupling_size_MHz": 0.192, "highest_NQR_line_MHz": 0.149}, "H4": {"Vzz_1e21_V_per_m2": 3.39, "asymmetry": 0.15, "isotope": "2H", "quadrupole_coupling_size_MHz": 0.234, "highest_NQR_line_MHz": 0.185}, "H5": {"Vzz_1e21_V_per_m2": 3.22, "asymmetry": 0.2, "isotope": "2H", "quadrupole_coupling_size_MHz": 0.222, "highest_NQR_line_MHz": 0.178}, "H6": {"Vzz_1e21_V_per_m2": 3.21, "asymmetry": 0.21, "isotope": "2H", "quadrupole_coupling_size_MHz": 0.222, "highest_NQR_line_MHz": 0.178}, "H7": {"Vzz_1e21_V_per_m2": 2.62, "asymmetry": 0.28, "isotope": "2H", "quadrupole_coupling_size_MHz": 0.181, "highest_NQR_line_MHz": 0.148}, "H8": {"Vzz_1e21_V_per_m2": 2.66, "asymmetry": 0.08, "isotope": "2H", "quadrupole_coupling_size_MHz": 0.184, "highest_NQR_line_MHz": 0.141}, "H9": {"Vzz_1e21_V_per_m2": 2.66, "asymmetry": 0.08, "isotope": "2H", "quadrupole_coupling_size_MHz": 0.184, "highest_NQR_line_MHz": 0.142}, "H10": {"Vzz_1e21_V_per_m2": 2.91, "asymmetry": 0.22, "isotope": "2H", "quadrupole_coupling_size_MHz": 0.201, "highest_NQR_line_MHz": 0.162}, "O": {"Vzz_1e21_V_per_m2": -18.7, "asymmetry": 0.9, "isotope": "17O", "quadrupole_coupling_size_MHz": 11.6, "highest_NQR_line_MHz": 3.12}, "N1": {"Vzz_1e21_V_per_m2": -8.18, "asymmetry": 0.56, "Vzz_axis": "at 64° to its shortest bond (to N)", "isotope": "14N", "quadrupole_coupling_size_MHz": 4.04, "highest_NQR_line_MHz": 3.6}, "N2": {"Vzz_1e21_V_per_m2": -11.2, "asymmetry": 0.85, "Vzz_axis": "at 63° to the line to its nearest atom, an H", "isotope": "14N", "quadrupole_coupling_size_MHz": 5.52, "highest_NQR_line_MHz": 5.32}, "N3": {"Vzz_1e21_V_per_m2": -8.17, "asymmetry": 0.76, "Vzz_axis": "at 68° to its shortest bond (to N)", "isotope": "14N", "quadrupole_coupling_size_MHz": 4.04, "highest_NQR_line_MHz": 3.79}, "N4": {"Vzz_1e21_V_per_m2": -8.93, "asymmetry": 0.56, "Vzz_axis": "at 47° to its shortest bond (to N)", "isotope": "14N", "quadrupole_coupling_size_MHz": 4.41, "highest_NQR_line_MHz": 3.93}, "N5": {"Vzz_1e21_V_per_m2": -5.68, "asymmetry": 0.74, "Vzz_axis": "at 90° to its shortest bond (to N)", "isotope": "14N", "quadrupole_coupling_size_MHz": 2.8, "highest_NQR_line_MHz": 2.62}, "N6": {"Vzz_1e21_V_per_m2": -6.63, "asymmetry": 0.74, "Vzz_axis": "at 56° to its shortest bond (to N)", "isotope": "14N", "quadrupole_coupling_size_MHz": 3.28, "highest_NQR_line_MHz": 3.06}, "N7": {"Vzz_1e21_V_per_m2": -10.7, "asymmetry": 0.63, "Vzz_axis": "at 80° to the line to its nearest atom, an H", "isotope": "14N", "quadrupole_coupling_size_MHz": 5.29, "highest_NQR_line_MHz": 4.8}, "N8": {"Vzz_1e21_V_per_m2": -11.2, "asymmetry": 0.18, "Vzz_axis": "at 65° to its shortest bond (to O)", "isotope": "14N", "quadrupole_coupling_size_MHz": 5.51, "highest_NQR_line_MHz": 4.39}, "N9": {"Vzz_1e21_V_per_m2": -7.15, "asymmetry": 0.45, "Vzz_axis": "at 88° to the line to its nearest atom, an H", "isotope": "14N", "quadrupole_coupling_size_MHz": 3.53, "highest_NQR_line_MHz": 3.04}, "N10": {"Vzz_1e21_V_per_m2": -8.42, "asymmetry": 0.35, "Vzz_axis": "at 80° to the line to its nearest atom, an H", "isotope": "14N", "quadrupole_coupling_size_MHz": 4.16, "highest_NQR_line_MHz": 3.48}}}, "ground_state": {"method": "r²SCAN+rVV10", "program": "dft", "energy_above_hull_meV_per_atom": 278, "magnetic_order": "none"}, "notes_on_the_results": {"notes": ["By Löwdin's projections, N2's p orbital along the axis of Vzz holds 1.76 electrons, and the two across it 1.18 each on average; N7's p orbital along the axis of Vzz holds 1.66 electrons, and the two across it 1.17 each on average; N8's p orbital along the axis of Vzz holds 1.43 electrons, and the two across it 0.98 each on average. These counts move charge from anions to cations, so they compare only between sites with like neighbours, and to about 0.03 electron. In our tests such counts followed large changes of a gradient, but not always those of about 10%.", "Where the asymmetry is near 1, Vzz's sign and axis say little.", "The remaining notes are on the crystal's structure and ground state.", "Its volume ends 8% smaller than in the measured structure from which it began. The calculation leaves out thermal and zero-point expansion."]}, "run_times": {"this_property": ["r²SCAN+rVV10 single point with electric field gradients (48 atoms, 108 k-points): 18 s on 16 vCPUs (AMD EPYC).", "r²SCAN+rVV10 single point (48 atoms, 108 k-points): 31 s on 16 vCPUs (AMD EPYC).", "Together these used 13 vCPU-minutes."]}}